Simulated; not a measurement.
{"formula": "CoAuGe2", "space_group": "R-3m", "property": "Mössbauer parameters", "of": {"nucleus": "197Au"}, "method": {"name": "r²SCAN", "program": "dft", "known_error": "Those of linear gold(I) were 11 to 38% too small, and those of square-planar gold(III) up to 1.9 mm/s off, most of all where the measured one is near zero. These runs use the DFT code's usual PAW data, as the ground state did."}, "notes": ["The hyperfine field rests on the calculated magnetic order, leaves out its orbital and dipolar parts, which can be as large, and isn't given as a value. It has hardly been tested at this nucleus, and may be several times off.", "Spin–orbit coupling is left out, which can move the gradients at and beside Au. In our tests it moved some heavy elements' by next to nothing, and Bi's in Bi₂Se₃ by over half.", "The gradients are those of the magnetic state, whose order, uneven filling of the orbitals or slight distortion can give a site a gradient or an asymmetry that the structure's symmetry forbids.", "The remaining notes are on the crystal's structure and ground state.", "r²SCAN puts the magnetic metals Cr, Fe and Co too low in energy beside many of their compounds, so one that has been made can seem unstable, most of all where that element is among its competing phases.", "r²SCAN can give a metal moments that are too large, or that the real one lacks, and can choose the wrong order."], "structure": {"cell": {"a": 2.974, "c": 25.179}, "sites": [["Co", "3a", 0, 0, 0], ["Au", "3b", 0, 0, 0.5], ["Ge", "6c", 0, 0, 0.4008]], "relaxed_in": "r²SCAN", "starting_structure": "a calculated one from the Alexandria database"}, "values": {"sites": {"Au": {"isomer_shift_mm_per_s": null, "quadrupole_splitting_mm_per_s": -2.95, "Vzz_1e21_V_per_m2": -27.8, "asymmetry": 0, "Vzz_axis": "along c (towards a neighbouring Ge)", "contact_hyperfine_field_T": null}}}, "ground_state": {"method": "r²SCAN", "program": "dft", "energy_above_hull_meV_per_atom": 144, "magnetic_order": "antiferromagnetic"}, "notes_on_the_results": {"notes": ["The parameters are for atoms at rest. Velocities are for the γ ray of 77.3 keV. The splitting has the sign of eQVzz, for the ground level's tabulated quadrupole moment Q of +547 mb (Stone, IAEA, INDC(NDS)-0833, 2021).", "At Au the isomer shift comes out as +1.80 mm/s.", "At Au the calculation gives a contact hyperfine field of zero.", "By Löwdin's projections in the DFT code, Au's d orbitals hold 9.66 electrons, and dxy + dx²−y² − (dxz + dyz)/2 − dz² is +0.17, with z along the axis of Vzz. These counts move charge from anions to cations, so they compare only between sites with like neighbours, and to about 0.03 electron. A positive imbalance makes Vzz more positive, but uneven p orbitals, which aren't counted, often outweigh it.", "The isomer shift is against a source in Pt, from the density at the nucleus by a straight line that is fitted to the measured shifts of 12 sites. It misses those by nearly a fifth of their range, so the shift isn't given as a value."]}, "run_times": {"this_property": ["r²SCAN single point with electric field gradients (8 atoms, 3,136 k-points, spin-polarised): 46 s on 16 vCPUs (Intel Xeon).", "r²SCAN single point with electric field gradients on a coarser k-mesh as a check (8 atoms, 1,728 k-points, spin-polarised): 5.0 min on 4 vCPUs (Intel Xeon).", "r²SCAN single point (8 atoms, 1,728 k-points, spin-polarised): 33 s on 16 vCPUs (AMD EPYC).", "Together these used 41 vCPU-minutes."]}}